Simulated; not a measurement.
{"formula": "Mg2GaCr3S8", "space_group": "R-3m", "property": "lattice thermal conductivity", "of": {"temperature_K": 600}, "method": {"name": "the phonons' Boltzmann equation with three-phonon, four-phonon and isotope scattering but none by spins, and wave-like tunnelling between branches, on forces from r²SCAN", "program": "The DFT code, phono3py 4.13 and FourPhonon 1.3, with our own scripts for the force constants", "known_error": "In our test of r²SCAN near 300 K on 44 crystals that are bonded in three dimensions, it lay typically 13% above single crystals' measured values and 50% above polycrystals', and one in ten was off by a factor of 2. None of those was a metal or a magnet, or held hydrogen."}, "notes": ["The crystal is taken as perfectly ordered, and any mixing of its elements on one kind of site, as in a solid solution, would usually lower the conductivity, and greatly if their masses differ widely.", "The conductivity is a mean over directions, for the perfect lattice as it is at 0 K, whether or not that survives to this temperature.", "The force constants were fitted to the forces in 46 randomly displaced supercells, with Born charges found by perturbation theory with PBEsol+U, on the crystal as relaxed in that, with a U of 2.8 eV on Cr.", "The forces are those of the antiferromagnetic state that was calculated, at 0 K. Heat that the spins carry is left out, and so is their scattering of phonons. That scattering would lower the lattice's part, above all where the spins are disordered. In our test at 300 K, MnF₂, MnO and MnTe, and NiO and Fe₂O₃ with a U, came out at 0.7 to 1.4 times their measured conductivities, but Cr₂O₃ at 3.4 times.", "The strongest bonds set the cubic forces' share, which says little of a loosely held atom.", "The carriers' medians are weighted by the heat that each mode carries, and that of the free path needn't be the product of the other two. These medians follow whichever modes still carry the heat, so more scattering can raise them.", "Branches are counted from the lowest at each wavevector.", "The phonons' mesh has 729 wavevectors, and a listed mode's share of the heat is that of all its equivalent wavevectors together. The modes nearest Γ also stand for the longer waves that the mesh misses, so their shares, and those of the lowest frequencies, depend on the mesh.", "Tunnelling between branches is in the conductivity, and is left out of the shares of the heat and of the medians.", "An element's sites are numbered in the order in which the structure lists them.", "The heat capacity and the diffusivity too are the vibrations' alone.", "Wavevectors q are in the reciprocal axes of the conventional cell.", "The remaining notes are on the crystal's structure and ground state.", "r²SCAN can choose the wrong magnetic order, or give one to a crystal that really has none."], "caution": "The crystal's structure or ground state is in some doubt; see the notes after the results.", "structure": {"cell": {"a": 7.217, "c": 17.694}, "sites": [["Mg", "6c", 0, 0, 0.3756], ["Ga", "3a", 0, 0, 0], ["Cr", "9d", 0.5, 0, 0.5], ["S", "6c", 0, 0, 0.2378], ["S", "18h", 0.151, 0.849, 0.0887]], "relaxed_in": "r²SCAN", "starting_structure": "a calculated one from the Materials Project"}, "values": {"conductivity_W_per_m_K": 5.0, "conductivity_by_axis_W_per_m_K": {"a": 5.2, "b": 5.2, "c": 4.8}, "isotopically_pure_conductivity_W_per_m_K": 5.0, "conductivity_in_100_nm_grains_W_per_m_K": 3.1, "conductivity_by_axis_within_one_100_nm_grain_W_per_m_K": {"a": 3.2, "b": 3.2, "c": 3.0}, "frequency_below_which_heat_is_carried_in_100_nm_grains_cm-1": {"50%": 71, "90%": 212}, "percent_of_heat_by_the_lowest_three_branches_in_100_nm_grains": 72, "lattice_thermal_diffusivity_mm2_per_s": 2.4, "isochoric_heat_capacity_MJ_per_m3_K": 2.11, "heat_carriers": {"median_free_path_nm": 51, "median_speed_km_per_s": 3.4, "median_lifetime_ps": 14, "percent_of_heat_capacity_that_carries_half_the_heat": 0.49}, "frequency_below_which_heat_is_carried_cm-1": {"50%": 54, "90%": 160}, "percent_of_heat_by_frequency_cm-1": {"0 to 25": 11, "25 to 50": 35, "50 to 75": 26, "75 to 100": 10, "100 to 125": 4, "125 to 150": 3, "150 to 175": 3, "175 to 200": 2, "200 to 225": 1, "225 to 250": 2, "over 250": 4}, "percent_of_heat_by_branch": {"1": 23, "2": 34, "3": 25, "4": 1, "5": 2, "6": 1, "7 to 42": 13}, "modes_that_carry_the_most_heat": [{"branch": 3, "at": "q = (1/9, 0, 0)", "equivalent_wavevectors": 6, "frequency_cm-1": 39, "speed_km_per_s": 6.5, "lifetime_ps": 44, "percent_of_heat": 8.6}, {"branch": 2, "at": "q = (1/9, 0, 0)", "equivalent_wavevectors": 6, "frequency_cm-1": 21, "speed_km_per_s": 3.6, "lifetime_ps": 92, "percent_of_heat": 5.5}, {"branch": 2, "at": "q = (1/9, 0, 1/3)", "equivalent_wavevectors": 6, "frequency_cm-1": 33, "speed_km_per_s": 3.8, "lifetime_ps": 54, "percent_of_heat": 3.5}, {"branch": 1, "at": "q = (0, 1/9, 1/3)", "equivalent_wavevectors": 6, "frequency_cm-1": 32, "speed_km_per_s": 3.9, "lifetime_ps": 53, "percent_of_heat": 3.5}, {"branch": 2, "at": "q = (0, 1/9, 1/3)", "equivalent_wavevectors": 6, "frequency_cm-1": 32, "speed_km_per_s": 3.6, "lifetime_ps": 48, "percent_of_heat": 2.8}, {"branch": 3, "at": "q = (1/9, 0, 1/3)", "equivalent_wavevectors": 6, "frequency_cm-1": 56, "speed_km_per_s": 6.2, "lifetime_ps": 16, "percent_of_heat": 2.8}, {"branch": 1, "at": "q = (1/9, 0, 0)", "equivalent_wavevectors": 6, "frequency_cm-1": 18, "speed_km_per_s": 3.2, "lifetime_ps": 58, "percent_of_heat": 2.8}, {"branch": 3, "at": "q = (0, 0, 1/3)", "equivalent_wavevectors": 2, "frequency_cm-1": 43, "speed_km_per_s": 6.7, "lifetime_ps": 30, "percent_of_heat": 2.6}], "heat_capacity_weighted_anharmonic_linewidth_percent_of_frequency": 2.0, "cubic_forces_at_classical_thermal_displacements_percent_of_harmonic": 24, "four_phonon_percent_of_heat_carrying_phonons_scattering": 10, "tunnelling_percent_of_conductivity": 7}, "ground_state": {"method": "r²SCAN", "program": "dft", "energy_above_hull_meV_per_atom": 28, "magnetic_order": "antiferromagnetic"}, "notes_on_the_results": {"notes": ["The conductivity would be 10% higher without four-phonon scattering, and unchanged in the relaxation-time approximation.", "Our own correction for the longest sound waves, which phono3py's mesh samples poorly, gives 14% of the conductivity.", "The grains' walls are taken to scatter every phonon. The conductivity in grains includes 0.36 W/(m K) of tunnelling, which was calculated again with the walls' scattering added to the modes' widths. The values by axis within one grain include tunnelling.", "Tunnelling isn't calculated again for the mean values without four-phonon scattering and with one isotope of each element, but is held at 0.36 W/(m K).", "By the fitted force constants, the lowest optical mode at Γ is 105 cm⁻¹, moving the atoms mostly perpendicular to c, with 56% of its kinetic energy on Ga, 22% on S (11% on S1 and 11% on S2) and 21% on Cr; and the lowest mode of the waves that double the cell, at q = (0, 0, 3/2), is 65 cm⁻¹, moving the atoms mostly perpendicular to c, with 51% of its kinetic energy on S (33% on S2 and 18% on S1) and 43% on Cr. A mode can be low because its atoms are heavy, so these shares needn't show which atom is held most loosely.", "A separate calculation of its harmonic spectrum, by frozen waves, found no imaginary mode at its own wavevectors.", "The remaining notes are on the crystal's structure and ground state.", "Without a U, the gap in r²SCAN of a compound with moments on an open d shell can be several times too narrow."]}, "run_times": {"this_property": ["Drawing of randomly displaced supercells: 2 s on 4 vCPUs (AMD EPYC).", "r²SCAN single point, 50 runs (spin-polarised): from 34 s (84 atoms, 6 k-points) to 2.6 min (140 atoms, 2×2×2 k-mesh) on 16 vCPUs, summing to 55 min.", "PBEsol+U single point, 2 runs (28 atoms, spin-polarised): 22 s (25 k-points) and 42 s (108 k-points) on 4 vCPUs (Intel Xeon Platinum 8259CL).", "PBEsol+U relaxation (28 atoms, 25 k-points, spin-polarised, 5 steps): 25 s on 4 vCPUs (Intel Xeon 6975P-C).", "PBEsol+U single point with band energies (28 atoms, 108 k-points, bands at 26 k-points, spin-polarised): 18 s on 16 vCPUs (AMD EPYC).", "PBEsol+U single point with band energies (28 atoms, 108 k-points, bands at 3 k-points, spin-polarised): 29 s on 4 vCPUs (Intel Xeon 6975P-C).", "PBEsol+U DFPT permittivity and Born charges with their ground state (28 atoms, 32 k-points, further k-points of its own for the field's response, spin-polarised): 7.1 min on 4 vCPUs (Intel Xeon Platinum 8259CL).", "phono3py and FourPhonon, phonon Boltzmann transport with three-phonon scattering and randomly sampled four-phonon processes, after a fit of force constants to given forces (14 atoms, 729 three-phonon q-points): 7.3 min on 16 vCPUs (AMD EPYC).", "Together these used 17 vCPU-hours."]}}